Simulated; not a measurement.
{"step": "SiCl2CH3* → CH3* + SiCl2*", "face": "NiSi₂(111)", "about": "Part of a network of reactions for the thermal atomic layer deposition of NiSi2 on itself. The slab was cut from the crystal at rev-vdW-DF2's lattice (a = 5.437 Å), and is 10.9 Å thick, with its lowest 50% of atoms held and Si outermost. In rev-vdW-DF2 it had the lowest surface energy of 18 endings of 9 low-index faces that aren't polar, each in its smallest cell, at chemical potentials midway between those of the film's equilibria with its two neighbouring solids. In rev-vdW-DF2's tests of this slab with Cl, CO and an adatom, a finer k-mesh than the energies' moved an energy of adsorption by up to 0.02 eV (2.5%), a wider cell (where the site was the same) by 0.009 eV (1.1%), and more held layers by 0.01 eV (1.2%), where the percentages are of those energies' mean size.", "method": "Plane-wave PAW DFT in our DFT code. rev-vdW-DF2 made the structures and vibrations, from starts that learned potentials proposed, and r²SCAN+rVV10, optB88-vdW and RPBE are single points on those structures. optB88-vdW is close kin to rev-vdW-DF2, so their agreement shows little, and RPBE has no dispersion, so it binds large fragments too weakly. A star marks what is adsorbed. Each fragment is alone in its cell on a clean face, where a film that grows is crowded and rough. Energies are electronic, with no zero-point energy unless they say so. The slab is Ni36Si72, with its lowest 54 atoms held, in a cell of 1.15 nm² by 27.5 Å, with a dipole correction. Its k-mesh is 2×2 shifted for structures and 3×3 shifted for energies, which are extrapolated from a Gaussian smearing of 0.2 eV. Each energy had a search for lower electronic states. rev-vdW-DF2's also tested for a magnet, and the other methods have spin only where it found one. Wavenumbers are with the slab held still, so by the reduced mass the stretch of a bond to one of its atoms is too low, by up to about half where that atom is much the lighter. Reactants and products are each at their lowest found, and apart, from runs that aren't among those timed here. Atoms count as bonded within 1.22 times the sum of their covalent radii plus 0.1 Å, and hollows of different stacking aren't told apart.", "search": "The learned potential PET-MAD began 18 scans and 40 guesses with the bonds half made, and refined the lowest, which it also tried at 24 other places. Another learned potential climbed from 32 copies of the lowest tops. DFT tried 2 of the lowest paths, and a lower one may exist. Moves between sites and conformers are taken to be faster than the step. One calculator jumped between all these structures, which is the likely cause of any warning on its trajectory's energy.", "known_errors": ["Against 15 barriers of small molecules on Ru, Rh, Ir and NiAl, derived from measurements (three are those of functionals that match molecular beams, one of them RPBE), the mean absolute error was 0.41 eV (46% of the mean size) in rev-vdW-DF2, 0.50 (55%) in r²SCAN+rVV10, 0.35 (39%) in optB88-vdW and 0.16 (18%) in RPBE. On average rev-vdW-DF2 put the 7 from the gas 0.56 eV (77%) too low, the 5 splittings on the surface 0.29 eV (31%) too low and the 3 recombinations 0.28 eV (22%) too high. In rev-vdW-DF2, 29 differences between them of over 0.2 eV (0.87 on average) were 58% off, and 86% had the right sign. So rev-vdW-DF2 missed our pass mark (0.2 eV and 25%, with differences under 50% off and 85% right in sign). RPBE met it. Trends between faces are barely tested. No measured case had a halogen, a precursor or a large ligand, or was on Mo or a silicide.", "A random 162 steps were searched again on PET-MAD alone, about three times as hard and from another seed. In rev-vdW-DF2 its top was over 0.1 eV lower (about 14% of a typical barrier) in 24, and that much higher in 11. Only 10 of the lower ones were converged saddles that lead to the products, and those were at most 0.5 eV lower.", "As a test of the program alone, VASP made r²SCAN+rVV10 single points on the same structures for 1099 steps of smaller fragments without spin. Its barriers differed from our DFT code's by a mean 0.004 eV (0.6% of their mean size), and by at most 0.03."], "outcome": "The top is a saddle that was converged on DFT's forces, with a negative curvature along its mode. DFT relaxations from its two sides gave the structures before and after it. Those could stop at 0.05 eV/Å, so either may be a shelf and no true minimum.", "top_above_the_reactants_eV": {"rev-vdW-DF2": 1.7, "r²SCAN+rVV10": 1.84, "optB88-vdW": 1.81, "RPBE": 1.9, "range": "0.20 eV, 11% of their mean size (0.14 eV without RPBE)"}, "reaction_energy_eV": {"rev-vdW-DF2": 0.19, "r²SCAN+rVV10": 0.23, "optB88-vdW": 0.22, "RPBE": 0.17, "range": "0.06 eV, 30% of their mean size (0.04 eV without RPBE)", "signs": "agree"}, "rates": {"about": "By transition-state theory, at kT/h over the highest in free energy of the top and the two sides, with no tunnelling, diffusion or count of equivalent paths. Where two fragments meet, a constant is per site, and is to be multiplied by both coverages. The adsorbate's atoms vibrate harmonically on a rigid slab, with imaginary modes and those under 50 cm⁻¹ raised to that, which understates the entropy of what is loosely bound.", "°C": [200, 300, 400], "forward": {"rev-vdW-DF2_zero_point_change_to_the_top_eV": -0.05, "rev-vdW-DF2_prefactor_over_the_top_at_300_°C_per_s": "1.9e+12", "log10_rate_constant_per_s": {"rev-vdW-DF2": [-5.3, -2.2, 0.0], "r²SCAN+rVV10": [-6.8, -3.5, -1.1], "optB88-vdW": [-6.6, -3.2, -0.9], "RPBE": [-7.5, -4.0, -1.5], "range": [2.2, 1.8, 1.5], "range_without_RPBE": [1.5, 1.3, 1.1]}}, "backward": {"rev-vdW-DF2_zero_point_change_to_the_top_eV": -0.03, "rev-vdW-DF2_prefactor_over_the_top_at_300_°C_per_s": "2.1e+12", "log10_rate_constant_per_s": {"rev-vdW-DF2": [-3.4, -0.6, 1.3], "r²SCAN+rVV10": [-4.6, -1.6, 0.5], "optB88-vdW": [-4.4, -1.5, 0.6], "RPBE": [-5.8, -2.6, -0.4], "range": [2.4, 2.0, 1.7], "range_without_RPBE": [1.2, 1.0, 0.8]}}}, "in_rev-vdW-DF2": {"apart": {"SiCl2CH3*": "Si to 1 Si", "CH3*": "C to 1 Si", "SiCl2*": "Si to 2 Si"}, "along_the_path": {"before": {"eV_against_the_top_on_the_structures_mesh": -1.06, "parting_C1–Si5_Å": 1.88, "bonded": "Si to 1 Ni and 1 Si"}, "top": {"eV_against_the_top_on_the_structures_mesh": 0.0, "parting_C1–Si5_Å": 2.2, "bonded": "C to 1 Si; Si to 1 Ni and 2 Si"}, "after": {"eV_against_the_top_on_the_structures_mesh": -1.08, "parting_C1–Si5_Å": 3.57, "bonded": "C to 1 Si; Si to 1 Ni and 1 Si"}}, "at_the_top": {"bonds_to_the_slab_Å": {"C1–Si(s)": [2.21], "Si5–Ni(s)": [2.28], "Si5–Si(s)": [2.58, 2.63]}, "own_bonds_Å": {"C1–H2": 1.1, "C1–H3": 1.11, "C1–H4": 1.1, "C1–Si5": 2.2, "Si5–Cl6": 2.11, "Si5–Cl7": 2.09}, "bader_charge_e": -0.25, "bader_charges_e": {"C1": -0.68, "H2": 0.06, "H3": 0.07, "H4": 0.05, "Si5": 1.71, "Cl6": -0.72, "Cl7": -0.72}, "work_function_eV": {"clean": 4.74, "with_it": 4.68}, "d_band_centre_of_the_bonded_atoms_when_clean_eV": -2.67, "largest_move_of_a_slab_atom_Å": 0.15, "wavenumbers_cm-1": "300i 46 66 78 116 127 148 183 260 291 348 462 501 607 711 1195 1348 1376 2899 2957 3027", "structure_Å": "C1 0.00 0.00 2.23; H2 -0.74 -0.81 2.34; H3 0.51 0.00 3.21; H4 -0.49 0.97 2.10; Si5 2.12 -0.01 1.64; Cl6 2.41 -1.84 2.66; Cl7 2.78 1.42 3.00; Si(s) 0.13 -0.53 0.09; Ni(s) 2.11 0.51 -0.58; Si(s) 4.16 -0.58 0.08"}}, "run_times": ["a search for a fragment's poses with the learned potential PET-MAD (115 atoms): 740 s on 16 vCPUs (Intel Xeon).", "a search for a step's saddles with the learned potential PET-MAD (115 atoms): 962 s on 16 vCPUs (Intel Xeon).", "rev-vdW-DF2 search for a saddle and its ends in our DFT code, with the learned potential PET-MAD choosing the steps (115 atoms): 640 s on 16 vCPUs (AMD EPYC).", "rev-vdW-DF2 relaxation of a slab in our DFT code (108 atoms): 33 s on 16 vCPUs (AMD EPYC).", "rev-vdW-DF2 single point on a slab in our DFT code, with a search for lower electronic states, 3 runs (108 to 115 atoms): 26 to 595 s each on 16 vCPUs (AMD EPYC, Intel Xeon).", "r²SCAN+rVV10 single point on a slab in our DFT code, with a search for lower electronic states, 2 runs (108 to 115 atoms): 128 to 172 s each on 16 vCPUs (AMD EPYC).", "optB88-vdW single point on a slab in our DFT code, with a search for lower electronic states, 2 runs (108 to 115 atoms): 47 to 144 s each on 16 vCPUs (AMD EPYC, Intel Xeon).", "RPBE single point on a slab in our DFT code, with a search for lower electronic states, 2 runs (108 to 115 atoms): 44 to 45 s each on 16 vCPUs (AMD EPYC).", "searches for saddles and their ends with a learned potential, and not DFT (115 atoms): 8 s on one shared H100.", "rev-vdW-DF2 force constants of an adsorbate by finite differences in our DFT code, 2 runs (115 atoms): 316 to 491 s each on 16 vCPUs (AMD EPYC)."]}